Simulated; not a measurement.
{"formula": "IrIn6", "space_group": "P4/mmm", "property": "relaxed structure and formation energy", "method": {"name": "r²SCAN", "program": "dft", "known_error": "On alloys and other crystals with few anions or none in our tests, it missed measured formation enthalpies by 0.05 eV per atom and volumes by 1.5% on average. Its competing phases and elements may have used any of our builds. Put on one zero, their energies agreed within 0.13 meV per atom in nine of ten, but about one magnetic run in fifty ended in another state."}, "notes": ["A learned potential took the relaxation's first steps, and DFT finished it. No distortion of lower symmetry was looked for, except any that an order of spins or orbitals brings, so the crystal may be unstable against one.", "The values with spin–orbit coupling rest on a further run, with no atom moved. All the others leave it out.", "The hull is built from a list of measured and predicted phases of these elements, in the same method. Most of those were relaxed by a learned potential and then loosely by DFT, which in a few left the potential's cell as it was.", "In our tests the cohesive energies of 22 transition metals missed by 0.4 eV per atom on average, and a compound carries its elements' errors in proportion.", "The states at the Fermi level are averaged over about 0.1 eV.", "A label such as In1 counts that element's sites, in the structure's order.", "The formation energy is relative to fcc Ir and tetragonal In.", "Our list of phases has no other structure of this formula, so none was compared."], "caution": "Some of these results are doubtful; see the notes after them.", "structure": {"cell": {"a": 4.58, "c": 8.04}, "sites": [["Ir", "1a", 0, 0, 0], ["In", "1b", 0, 0, 0.5], ["In", "1d", 0.5, 0.5, 0.5], ["In", "4i", 0, 0.5, 0.1926]], "relaxed_in": "r²SCAN", "before_relaxation": {"source": "a calculated one from the Alexandria database", "space_group": "P4/mmm", "cell": {"a": 4.634, "c": 8.111}, "sites": [["Ir", "1a", 0, 0, 0], ["In", "1b", 0, 0, 0.5], ["In", "1d", 0.5, 0.5, 0.5], ["In", "4i", 0, 0.5, 0.193]]}}, "values": {"formation_energy_eV_per_atom": -0.083, "energy_above_hull_meV_per_atom": 84, "cohesive_energy_eV_per_atom": 3.16, "band_gap_eV": 0.0, "states_at_fermi_level_per_eV_per_atom": 0.42, "unenhanced_sommerfeld_coefficient_mJ_per_K2_per_mol_of_atoms": 1.0, "density_g_per_cm3": 8.68, "volume_Å3_per_atom": 24.09, "magnetic_order": "none", "formation_energy_with_spin_orbit_eV_per_atom": -0.079, "band_gap_with_spin_orbit_eV": 0.0, "states_at_fermi_level_with_spin_orbit_per_eV_per_atom": 0.44, "dimensions_of_bonding": 3, "is_polar": false, "nearest_neighbours_Å": {"Ir–In": 2.76, "In–In": 3.1}, "neighbours": {"Ir": "8 In at 2.76 Å [cube]", "In1": "12 In (4 at 3.24 and 8 at 3.37 Å) [cuboctahedron]", "In2": "12 In (4 at 3.24 and 8 at 3.37 Å) [cuboctahedron]", "In3": "2 Ir at 2.76 Å (112° apart) and 9 In (1 at 3.10, 4 at 3.24 and 4 at 3.37 Å)"}, "lowest_mixture_of_other_formulas": [{"formula": "Ir2In9", "space_group": "P2_1/c", "share_of_atoms": 0.786, "formation_energy_eV_per_atom": -0.212, "structure_is_by_analogy": true}, {"formula": "In", "share_of_atoms": 0.214}], "energy_above_that_mixture_meV_per_atom": 84}, "notes_on_the_results": {"notes": ["In a separate calculation of its elastic constants at 0 K, a strain lowered the structure's energy, so it came out mechanically unstable. These values are for it undistorted.", "The relaxed crystal is itself among the listed phases, one from Alexandria.", "No lower state came from starting with parallel or opposed spins."]}, "run_times": {"relaxation_and_ground_state": ["The learned potential PET-MAD, first guess at the structure, which DFT may not use (7 atoms): 11 s on 4 vCPUs (AMD EPYC).", "r²SCAN single point, 9 runs: from 7 s (7 atoms, 192 k-points, light settings) to 24 s (14 atoms, 96 k-points, spin-polarised, light settings) on 4 vCPUs (AMD EPYC), summing to 2.0 min.", "r²SCAN relaxation (7 atoms, 216 k-points, 6 steps): 15 s on 4 vCPUs (AMD EPYC).", "r²SCAN relaxation (7 atoms, 512 k-points, 6 steps): 10 s on 16 vCPUs (AMD EPYC).", "r²SCAN single point with band energies (7 atoms, 294 k-points, bands at 144 k-points): 15 s on 4 vCPUs (AMD EPYC).", "r²SCAN single point with density of states (7 atoms, 128 k-points, 1,024-point k-mesh for the density of states): 17 s on 4 vCPUs (AMD EPYC).", "r²SCAN+SOC single point with density of states (7 atoms, 128 k-points, 1,024-point k-mesh for the density of states): 15 s on 16 vCPUs (AMD EPYC).", "Together these used 19 vCPU-minutes."]}}